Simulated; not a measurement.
{"formula": "Y2Ag2Te3S", "space_group": "Cm", "property": "refractive index and optical absorption", "method": {"name": "r²SCAN+rVV10 by independent particles, moved to HSE06's gap, without excitons, local fields, phonons or spin–orbit coupling", "program": "dft", "known_error": "In our tests on 54 crystals with direct gaps over 1.2 eV, it missed the refractive index measured below the gap by 3% on average, while Abbe numbers were about a quarter too high, and absorption near the edge was often only half the measured."}, "notes": ["If p, d or f levels of Te form a band edge, spin–orbit coupling mixes them, which can brighten a weak or forbidden transition, though not one that parity forbids, and can shrink the spread between polarisations.", "The onsets share the error of HSE06's gap. In our tests on 80 compounds of Cu or Ag, HSE06 missed the measured gap by 0.35 eV on average, and was usually too narrow.", "The remaining notes are on the crystal's structure and ground state.", "r²SCAN+rVV10 puts Cu's and Ag's filled d levels too high, so such a compound's gap is typically 0.6 to 1.1 eV too narrow, and can close."], "caution": "Some of these results are doubtful; see the notes after them.", "structure": {"cell": {"a": 9.536, "b": 10.269, "c": 4.445, "beta": 91.05}, "sites": [["Ag", "4b", 0, 0.2465, 0], ["Y", "2a", 0.2502, 0, 0.17], ["Y", "2a", 0.7044, 0, 0.7435], ["Te", "2a", 0.9336, 0, 0.251], ["Te", "4b", 0.2469, 0.2061, 0.6768], ["S", "2a", 0.5349, 0, 0.227]], "relaxed_in": "r²SCAN+rVV10", "starting_structure": "a calculated one from the Open Quantum Materials Database"}, "values": {"refractive_index_at_long_wavelengths": 3.02, "electronic_permittivity": 9.11, "refractive_index_at_589_nm": 3.64, "refractive_index_at_589_nm_by_polarisation": {"at 8° from c": 3.55, "along b": 3.67, "nearly perpendicular to the bc plane": 3.71}, "birefringence_at_long_wavelengths": 0.091, "birefringence_at_589_nm": 0.165, "abbe_number": null, "onset_of_direct_absorption_at_1_per_μm_eV": 1.8, "onset_above_band_gap_eV": 0.65, "onset_of_direct_absorption_at_10_per_μm_eV": 2.4, "direct_absorption_at_589_nm_per_μm": 3.2, "efficiency_of_an_ideal_solar_cell_0.5_μm_thick_by_direct_absorption_percent": 18.1}, "ground_state": {"method": "r²SCAN+rVV10", "program": "dft", "energy_above_hull_meV_per_atom": 49, "magnetic_order": "none"}, "notes_on_the_results": {"notes": ["Every transition is moved up by 0.35 eV, which makes the least direct gap 1.15 eV, as in HSE06. That is also its band gap.", "The transition across r²SCAN+rVV10's least direct gap, at Γ, is weak: its Kane energy 2|p|²/m is 0.08 eV, as a mean over polarisations. The first transition at that point whose mean Kane energy is 1 eV or more lies 0.65 eV higher.", "Direct absorption that is under 1 per μm, but can still matter in a thick piece, begins at the least direct gap of 1.15 eV.", "Some polarisation reaches 1 per μm at 1.77 eV, and at 1.95 eV all of them do, a spread of 0.18 eV.", "Up to 8 eV, the mean ε₂, smoothed, has a peak of 11 at 2.9 eV.", "Light of 589 nm lies above the direct gap, so the index there is the real part of a complex one, which we haven't tested and which can change fast with the wavelength. The mean index rises by 0.7949 from 656 to 486 nm, for an Abbe number of 3.3, which doesn't count, since the crystal absorbs at or near those wavelengths.", "Sunlight (AM1.5G) offers 42.3 mA/cm² above the band gap of 1.15 eV, of which a film 500 nm thick on a mirror, with no reflection at its front, absorbs 23.3. With only the radiative loss of a perfect absorber with that gap, a film's efficiency would be 18.1%.", "Spin–orbit coupling, which is left out, narrows the least direct gap by 0.07 eV, and may move the onsets by as much."]}, "run_times": {"this_property": ["HSE06 single point with band energies (8 atoms, 90 k-points, bands at 4 k-points): 3.2 min on 16 vCPUs (AMD EPYC).", "HSE06 single point (8 atoms, 90 k-points): 2.1 min on 16 vCPUs (AMD EPYC).", "r²SCAN+rVV10 single point with independent-particle optics, 2 runs (8 atoms, 168 k-points): 43 s (1 k-point for the optics, 23 empty bands) and 9.1 min (50 empty bands) on 4 vCPUs (Intel Xeon).", "Together these used 2.1 vCPU-hours."]}}